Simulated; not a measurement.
{"material": "amorphous Nb₅₈Zr₁₈Te₂₄ oxide", "family": "optical oxide films and glasses", "design": {"base": "Nb", "second": "Te", "second_percent": 24, "third": "Zr", "third_percent": 18, "fourth": null, "fourth_percent": 0}, "nominal_atomic_percent": {"Nb": 17.63, "O": 69.6, "Te": 7.29, "Zr": 5.47}, "method": "One cell of this glass, which learned potentials quenched from the melt and DFT then relaxed. One cell's values scatter about the glass's. Springs kept the hot anions from pairing. So fast a quench leaves more disorder than a real glass has, and the composition may really crystallise or unmix. VASP then calculated the cells in r²SCAN+rVV10 at one k-point, without spin. A cell counts as relaxed if no force is over 0.15 eV/Å. A learned potential proposes how the ions follow a strain or a field, and directions in which it slides are pinned. That can leave one cell's modulus a fifth too high. The moduli are Voigt's averages, an upper bound. Neighbours are counted within 1.32 times the cation's usual distance to its three nearest anions, and their means are over the cations. The mean bond length averages each kind of bond's median. The formation energy is from the elements' crystals and molecules, whose runs had their own cutoff and k-meshes, with no correction. The electrons' responses are plain r²SCAN's. The spectrum is of independent electrons on a finer mesh, with the empty bands raised by HSE06's shift. Tauc's line is fitted where α is 30,000 to 200,000 per cm, and no gap is given where it ends well below the cells' lowest transitions. The index is at 633 nm, from ε∞ in a finite field, with that spectrum's dispersion.", "check_against_measurements": {"summary": "Against measurements on dense films and bulk glasses of oxides and oxynitrides, this method's mean error, and its root-mean-square error in a change, were: density 1% low and 5% (45 cases); Young's modulus 18% low and 21% (29 cases); index 1% high and 3% (34 cases); dielectric constant κ 3% low and 37% (76 cases); Tauc gap 13% low and 23% (31 cases, and 1 with no value). Over amorphous materials of all sorts, they were 1% high and 2% for 50 bond lengths, and 1% high and 13% for 53 coordination numbers. No formation energy or thermal conductivity was compared.", "properties": {"density": {"bar": "met", "least_change_taken_as_resolved": "12%"}, "Young's modulus": {"bar": "missed, with an error in a change of 21% (23% among films), against a bar of 11% and 64% for predicting no change", "least_change_taken_as_resolved": "26%"}, "refractive index": {"bar": "missed, with an error in a change of 4.1% among films, against a bar of 3.5% and 19% for predicting no change", "least_change_taken_as_resolved": "7%"}, "dielectric constant κ": {"bar": "missed, with an error in a change of 37% (45% among films), against a bar of 15% and 90% for predicting no change", "least_change_taken_as_resolved": "57%"}, "Tauc gap": {"bar": "missed, with an error in a change of 23%, against a bar of 9% and 39% for predicting no change", "least_change_taken_as_resolved": "26%"}, "mean bond length": {"bar": "missed, with an error in a change of 2.7% among films, against a bar of 2% and 22% for predicting no change", "least_change_taken_as_resolved": "4%"}, "mean coordination number": {"bar": "missed, with an error in a change of 13% (15% among films), against a bar of 10% and 69% for predicting no change", "least_change_taken_as_resolved": "17%"}}}, "atoms_in_the_cell": {"Nb": 18, "O": 71, "Te": 8, "Zr": 5}, "density_g_per_cm3": 4.714, "youngs_modulus_gpa": 70.586, "mean_coordination": 5.065, "mean_bond_length_angstrom": 1.978, "formation_energy_ev_per_atom": -2.555, "bulk_modulus_gpa": 47.285, "shear_modulus_gpa": 28.207, "failures": [], "structure_from_the_learned_potential": {"cubic_cell_side_angstrom": 11.486, "positions_angstrom": {"Nb": [[8.118, 3.998, 8.41], [5.857, 6.726, 8.92], [10.453, 1.247, 8.807], [9.327, 11.13, 4.16], [5.276, 5.496, 5.855], [4.29, 4.032, 9.239], [8.279, 6.871, 5.99], [10.922, 1.327, 1.035], [3.666, 7.107, 2.763], [2.696, 2.835, 5.564], [5.06, 5.527, 0.487], [5.291, 9.646, 7.243], [0.832, 11.273, 6.018], [3.192, 0.65, 8.668], [8.394, 3.958, 1.099], [8.872, 10.271, 7.657], [0.04, 5.764, 0.25], [2.614, 11.232, 0.032]], "O": [[4.547, 8.735, 3.16], [3.625, 1.936, 3.924], [10.455, 6.771, 10.055], [4.518, 2.206, 9.058], [7.516, 10.835, 3.222], [9.729, 0.384, 2.068], [7.029, 11.486, 0.334], [2.353, 1.244, 10.31], [1.26, 1.379, 5.324], [2.196, 10.146, 5.082], [6.693, 5.015, 1.267], [4.303, 3.925, 5.651], [10.202, 3.669, 5.593], [10.001, 9.686, 0.336], [5.794, 2.051, 2.008], [6.406, 2.105, 4.613], [1.922, 3.927, 3.944], [7.102, 8.736, 1.702], [4.234, 7.281, 0.903], [10.755, 11.458, 7.237], [1.91, 11.201, 7.672], [8.415, 3.578, 2.891], [5.732, 9.794, 5.479], [8.645, 10.415, 5.727], [10.769, 0.814, 10.543], [6.999, 4.965, 5.261], [3.211, 1.845, 6.973], [8.454, 4.882, 10.384], [4.525, 5.56, 7.682], [6.407, 6.935, 6.902], [3.545, 8.684, 6.997], [6.315, 4.438, 8.885], [9.836, 2.759, 0.552], [0.638, 2.02, 8.304], [9.31, 8.113, 6.874], [2.016, 9.306, 0.18], [3.929, 5.166, 2.122], [2.48, 4.168, 8.944], [11.339, 5.764, 7.365], [4.771, 11.303, 7.708], [1.376, 3.958, 6.441], [8.64, 5.393, 7.428], [9.714, 5.345, 1.009], [9.653, 9.391, 2.882], [11.092, 7.404, 1.313], [7.131, 9.752, 7.917], [10.003, 9.441, 8.894], [8.676, 0.449, 8.535], [4.398, 6.512, 4.592], [7.792, 2.863, 7.0], [0.564, 8.743, 6.64], [7.463, 7.68, 4.531], [5.165, 8.383, 8.874], [1.976, 7.486, 3.028], [1.711, 6.601, 11.219], [9.886, 3.088, 8.799], [0.996, 4.897, 1.643], [0.563, 2.355, 2.155], [4.342, 5.971, 10.067], [7.315, 2.699, 11.41], [6.409, 6.629, 10.871], [9.16, 1.4, 4.595], [1.29, 8.169, 9.13], [4.519, 3.822, 11.191], [0.208, 4.425, 10.443], [0.958, 0.072, 0.933], [11.123, 10.782, 4.581], [7.827, 7.242, 9.035], [3.527, 10.62, 9.872], [9.699, 6.157, 4.998], [3.956, 0.2, 1.132]], "Te": [[11.224, 9.201, 1.72], [2.167, 3.501, 2.161], [2.678, 8.004, 10.415], [8.481, 6.761, 10.758], [11.34, 5.129, 5.454], [2.186, 8.374, 5.732], [5.262, 1.062, 3.586], [5.887, 1.491, 0.138]], "Zr": [[6.442, 9.072, 3.597], [10.994, 7.794, 8.327], [8.173, 3.138, 4.944], [0.539, 3.993, 8.505], [8.251, 10.22, 1.302]]}}, "structure_relaxed_by_dft": {"cubic_cell_side_angstrom": 11.471, "positions_angstrom": {"Nb": [[8.109, 3.983, 8.413], [5.848, 6.733, 8.899], [10.457, 1.231, 8.8], [9.325, 11.118, 4.156], [5.257, 5.496, 5.853], [4.28, 4.039, 9.219], [8.273, 6.844, 5.97], [10.914, 1.32, 1.032], [3.644, 7.101, 2.758], [2.694, 2.81, 5.545], [5.057, 5.528, 0.488], [5.273, 9.633, 7.215], [0.839, 11.209, 6.019], [3.196, 0.667, 8.678], [8.384, 3.95, 1.096], [8.849, 10.254, 7.648], [0.051, 5.758, 0.248], [2.618, 11.22, 0.066]], "O": [[4.542, 8.723, 3.135], [3.646, 1.915, 3.934], [10.438, 6.751, 10.04], [4.524, 2.208, 9.047], [7.507, 10.82, 3.206], [9.742, 0.364, 2.097], [7.054, 0.056, 0.345], [2.357, 1.253, 10.332], [1.279, 1.334, 5.325], [2.208, 10.075, 5.071], [6.689, 5.04, 1.273], [4.291, 3.93, 5.639], [10.205, 3.652, 5.619], [10.025, 9.686, 0.351], [5.778, 2.056, 2.002], [6.4, 2.1, 4.605], [1.912, 3.9, 3.923], [7.085, 8.735, 1.671], [4.227, 7.272, 0.895], [10.746, 11.418, 7.228], [1.919, 11.206, 7.66], [8.385, 3.571, 2.895], [5.721, 9.784, 5.451], [8.621, 10.4, 5.725], [10.804, 0.799, 10.531], [6.988, 4.964, 5.276], [3.206, 1.86, 6.983], [8.43, 4.898, 10.384], [4.492, 5.584, 7.673], [6.395, 6.945, 6.892], [3.539, 8.654, 6.973], [6.296, 4.44, 8.847], [9.751, 2.693, 0.528], [0.646, 2.021, 8.299], [9.307, 8.101, 6.849], [2.005, 9.291, 0.173], [3.896, 5.146, 2.117], [2.471, 4.171, 8.928], [11.328, 5.758, 7.333], [4.752, 11.29, 7.687], [1.365, 3.933, 6.419], [8.62, 5.389, 7.434], [9.742, 5.282, 1.024], [9.615, 9.354, 2.882], [11.04, 7.393, 1.312], [7.106, 9.733, 7.9], [9.978, 9.416, 8.898], [8.672, 0.449, 8.532], [4.379, 6.518, 4.585], [7.787, 2.848, 7.006], [0.562, 8.769, 6.636], [7.453, 7.653, 4.519], [5.15, 8.386, 8.871], [1.959, 7.508, 3.049], [1.7, 6.621, 11.174], [9.879, 3.074, 8.797], [1.054, 4.935, 1.647], [0.546, 2.418, 2.092], [4.333, 5.967, 10.054], [7.252, 2.737, 11.364], [6.4, 6.636, 10.842], [9.145, 1.405, 4.59], [1.283, 8.184, 9.109], [4.508, 3.821, 11.177], [0.224, 4.4, 10.448], [0.965, 0.068, 0.973], [11.111, 10.748, 4.556], [7.832, 7.246, 9.03], [3.527, 10.613, 9.88], [9.672, 6.093, 4.975], [3.966, 0.185, 1.174]], "Te": [[11.205, 9.174, 1.758], [2.189, 3.518, 2.138], [2.67, 8.022, 10.382], [8.463, 6.771, 10.751], [11.336, 5.106, 5.429], [2.168, 8.321, 5.737], [5.276, 1.053, 3.573], [5.867, 1.501, 0.136]], "Zr": [[6.441, 9.054, 3.573], [10.967, 7.784, 8.32], [8.169, 3.145, 4.943], [0.526, 3.995, 8.488], [8.257, 10.22, 1.287]]}}, "run_times": ["melt and quench on the learned potential PET-MAD-S 1.6 (with VASP's single points, to correct its pressure), 6 runs (102 atoms): 3,679 to 7,915 s each on 4 vCPUs (AMD EPYC, Intel Xeon).", "r²SCAN+rVV10 relaxation in VASP, 6 runs (102 atoms): 294 to 1,904 s each on 16 vCPUs (AMD EPYC, Intel Xeon).", "r²SCAN response to a field in VASP, 4 runs (102 atoms): 1,929 to 4,924 s each on 16 vCPUs (AMD EPYC, Intel Xeon).", "r²SCAN response to a field in VASP (again, by damped steps, as the Born charges had missed their sum rule), 3 runs (102 atoms): 3,509 to 5,080 s each on 16 vCPUs (AMD EPYC, Intel Xeon).", "r²SCAN+rVV10 force constants in VASP, 4 runs (102 atoms): 624 to 707 s each on 16 vCPUs (AMD EPYC).", "r²SCAN+rVV10 elastic constants in VASP, 6 runs (102 atoms): 880 to 1,718 s each on 16 vCPUs (AMD EPYC, Intel Xeon).", "HSE06 levels in VASP, 4 runs (102 atoms): 225 to 382 s each on 16 vCPUs (AMD EPYC, Intel Xeon).", "r²SCAN optical spectrum in VASP, 4 runs (102 atoms): 577 to 1,021 s each on 16 vCPUs (AMD EPYC, Intel Xeon)."]}